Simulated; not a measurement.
{"formula": "Na4SnS4", "space_group": "P-42_1c", "property": "piezoelectric response", "method": {"name": "r²SCAN, from the Berry phases and stresses of strained cells, the Born charges and the vibrations at Γ, at 0 K", "program": "dft", "known_error": "In our tests of r²SCAN on three crystals like wurtzite, d₃₃ was 2 to 20% from the measured one, and a soft crystal's coefficients, or those whose electrons' and atoms' parts largely cancel, can be much further off."}, "notes": ["The coefficients are the independent ones of one domain, in Voigt's notation, with x along a and y in the plane of a and b. e is for a held strain, and d for a free crystal. Both change sign in the inverted crystal.", "The values leave out spin–orbit coupling.", "The remaining notes are on the crystal's structure and ground state.", "The gap in r²SCAN is typically 20 to 30% too narrow, by our tests."], "values": {"largest_longitudinal_e_C_per_m2": 0.17, "largest_longitudinal_d_pC_per_N": 10.0, "largest_shear_d_pC_per_N": 22.9, "size_of_hydrostatic_d_pC_per_N": 0.0, "largest_longitudinal_g_mV_m_per_N": 139, "largest_thickness_coupling_k2_percent": 1.1, "largest_shear_thickness_coupling_k2_percent": 5.2, "largest_clamped_film_e31f_C_per_m2": 0.27, "largest_harvesting_figure_GPa": 1.0, "e_C_per_m2": {"e14": 0.18, "e36": 0.09}, "d_pC_per_N": {"d14": 22.9, "d36": 6.3}, "elastic_constants_GPa": {"C11": 42.4, "C12": 11.4, "C13": 17.3, "C33": 61.3, "C44": 7.9, "C66": 14.3}}, "structure": {"cell": {"a": 7.827, "c": 6.965}, "sites": [["Na", "8e", 0.0925, 0.303, 0.4702], ["Sn", "2a", 0, 0, 0], ["S", "8e", 0.0943, 0.7605, 0.8107]], "relaxed_in": "r²SCAN", "starting_structure": "a calculated one from the Materials Project"}, "ground_state": {"method": "r²SCAN", "program": "dft", "energy_above_hull_meV_per_atom": 0, "magnetic_order": "none"}, "notes_on_the_results": {"notes": ["The longitudinal e is largest in size along (x, y, z) = (0.58, 0.58, 0.58), at +0.17 C/m². Of that, −0.16 comes from the electrons with the atoms held, and +0.33 from the atoms' shifts.", "A plate's most nearly longitudinal thickness vibration has a coupling k² of up to 1.1%, with the plate's normal along (x, y, z) = (0.58, 0.58, 0.57). Along it, the static permittivity with the cell held is 7.9, and the stiffness against stretching is 40 GPa. A shear thickness vibration's k² is up to 5.2%, with the normal along the lattice's [110]. Its motion is along (x, y, z) = (0.00, 0.00, 1.00), with an e of 0.18 C/m² in size and a stiffness at zero field of 7.9 GPa. The static permittivity along that normal is 8.5.", "In a film that its substrate holds in the plane, the transverse coefficient e₃₁,f, which is the charge on its faces for a stretch in the plane, is up to 0.27 C/m² in size, with the film's normal along (x, y, z) = (0.55, 0.74, 0.39). With that normal, e₃₁,f is −0.27 C/m² for a stretch along (x, y, z) = (−0.43, −0.15, 0.89), against −0.09 for one across that. Of the −0.27, +0.21 comes from the electrons with the atoms held, and −0.48 from the atoms' shifts, to which the vibration at 336 cm⁻¹ (78% S and 21% Sn, by kinetic energy) gives −0.30. The harvesting figure e₃₁,f²/ε is up to 1.0 GPa, with the normal along (x, y, z) = (0.55, 0.73, 0.40), where the film's relative permittivity is 8.3.", "In size, the largest longitudinal d is 10.0 pC/N, along (x, y, z) = (0.58, 0.58, 0.58). The largest voltage coefficient g of a plate with electrodes on its faces, which is d over the free crystal's permittivity, both along its normal, is 139 mV m/N, along (x, y, z) = (0.56, 0.56, 0.62). The largest shear coefficient of any cut is 22.9 pC/N in size, with the field along a, and the shear in the plane normal to the field. The crystal isn't polar, so an equal pressure on all sides gives no polarisation."]}, "run_times": {"this_property": ["r²SCAN DFPT Γ-point phonons, permittivity and Born charges with their ground state (18 atoms, 36 k-points, further k-points of its own for the field's response): 3.9 min on 4 vCPUs (Intel Xeon Platinum 8175M).", "r²SCAN single point with Berry-phase polarisation, 5 runs (18 atoms, 4×4×4 k-mesh): 48 s to 2.7 min each on 4 vCPUs, summing to 7.0 min.", "Together these used 44 vCPU-minutes."]}}